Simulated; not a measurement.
{"property": "charge levels of a point defect", "host": "monoclinic HfO₂", "formula": "HfO2", "space_group": "P2_1/c", "defect": "Si on a site of Hf", "symbol": "Si_Hf", "method": "The defects' values and the gaps are calculated by DFT, and not measured. The main ones are the hybrid HSE06's, with PBE0's and r²SCAN's beside them where those were obtained. The program is the DFT code, a plane-wave PAW code, at 420 eV, with one mean-value k-point in each supercell. In every functional the cell is held at r²SCAN's lattice, and the host's sites and the distances between them are r²SCAN's. At each charge r²SCAN relaxed many starts in the small cell (sites, bonds made or broken, spins and random moves), and the best of those in the main cell. HSE06 then relaxed the best few at the charges that might be stable, with further starts where a carrier might settle on one atom. PBE0, whose gap is wider, relaxed HSE06's lowest states again. Charged cells have Kumagai and Oba's correction (Phys. Rev. B 89, 195205), by our own code, with the static permittivity. Band edges are the perfect crystal's in the same functional, a hybrid's from a coarse mesh plus r²SCAN's change to a fine one, and they aren't shifted to the measured gap. As a check of the size, r²SCAN's lowest structures were relaxed again in the large cell. There is no spin–orbit coupling, dispersion term or vibrational energy. Each run's spin is collinear and fixed. Open shells with no net spin were tried only on dangling bonds in a covalent crystal, or where some moments had turned over by themselves. Holes on separate anions were mostly tried only with parallel spins, so their net spin is undecided.", "known_error": "Against 60 measured levels of pairs, most of them in Si and none a deep one in an oxide, this method's HSE06 missed by 0.09 eV on average and by at most 0.42, so close levels or spins may be in the wrong order, and 14 of the 60 came out metastable or at or beyond a band's edge. Against 18 measured binding energies HSE06 missed by 0.21 eV on average and by at most 0.74, nearly always binding too strongly. Other functionals' values weren't checked against measurements. Levels in wide-gap oxides and nitrides are probably less sure, since they move with the share of exact exchange. The large cell moved about 95% of r²SCAN's levels and bindings by 0.09 eV or less, though it tends to move a layered host's further. Searching 61 defects again, with three times the random moves, found a lower state in HSE06 for 5 of them, by 0.2 to 0.5 eV, and at 7 of 183 stable charges.", "definitions": "Each charge has the lowest sites, shape and spin that were found for it, so a level may join states on unlike sites. Levels are thermodynamic. Stable charges, structures and unlabelled values are HSE06's. A level at or just beyond an edge is of a localised state, and may lie inside the real gap, above all where HSE06's is too narrow. Another functional's values are for the same charges, from its own valence band, and may lie outside its own gap. They're left out where no such state was obtained in it, or its lowest isn't counted. A state isn't counted if a carrier has over 30% of its weight spread on the far half of the atoms, so shallow, hydrogen-like levels are missing, and such a donor or acceptor shows as charged across the gap. Nor is one in which the host breaks down at an extreme charge, by joining its anions with more holes than the parts bring or by further atoms leaving their sites, though most that have a milder charge's shape do count, as do most pairs with v_O at +2. Such states weren't searched in full. A state's energy is its cell's less the perfect cell's, with its electrons exchanged at the valence band's top and no reservoir for its atoms. Its nearest atoms are in Å from its middle. An atom's moment is the spin in its share of the cell, which can be a neighbour's dangling bond's. A small v is a vacancy.", "notes_with_values_in_HSE06_unless_they_name_another_method": ["Some of these results are doubtful; see the notes after them."], "band_gap_eV": {"HSE06": 5.69, "PBE0": 6.45, "r2SCAN": 4.59}, "stable_charges_in_HSE06": [1, 0, -1, -2], "charge_transition_levels": [{"transition": "(+1/0)", "above_valence_band_eV": {"HSE06": 0.7, "PBE0": 1.07, "r2SCAN": 0.11, "r2SCAN_in_the_large_cell": 0.09}, "below_conduction_band_in_HSE06_eV": 4.99}, {"transition": "(0/-1)", "above_valence_band_eV": {"HSE06": 4.7, "PBE0": 5.1, "r2SCAN": 3.89, "r2SCAN_in_the_large_cell": 3.93}, "below_conduction_band_in_HSE06_eV": 0.98}, {"transition": "(-1/-2)", "above_valence_band_eV": {"HSE06": 4.99, "PBE0": 5.39, "r2SCAN": 4.33, "r2SCAN_in_the_large_cell": 4.33}, "below_conduction_band_in_HSE06_eV": 0.69}], "states": [{"method": "HSE06", "charge": 1, "stable_for_fermi_levels_eV": [0.0, 0.7], "net_spin_μB": 1, "structure": "One Si lies 0.36 Å from a 7-fold site of Hf, with 5 O at 1.70 to 1.88 Å. Of the host's other atoms, these have drawn apart: O–Hf from 2.24 to 3.03 Å. Its largest moments, in μB, are 0.49 on O and 0.45 on O.", "energy_eV": {"HSE06": 15089.344}, "of_which_Kumagai_Oba_correction_eV": -0.125, "nearest_atoms": ["Si 0.00 0.00 0.00", "O 0.77 -1.25 -0.86", "O 1.32 1.15 0.09", "O 0.51 -0.49 1.61", "O -0.86 0.91 -1.26", "O -1.56 -0.86 0.60", "O -1.40 1.80 1.09", "O -1.57 -1.02 -2.02"], "next_state_found": {"method": "HSE06", "higher_by_eV": {"HSE06": 0.02}, "net_spin_μB": 1, "structure": "One Si lies 0.56 Å from a 7-fold site of Hf, with 4 O at 1.64 to 1.69 Å. Of the host's other atoms, these have drawn apart: O–Hf from 2.24 to 3.08 Å. Its largest moments, in μB, are 0.59 on O and 0.35 on O."}}, {"method": "HSE06", "charge": 0, "stable_for_fermi_levels_eV": [0.7, 4.7], "net_spin_μB": 0, "structure": "One Si lies 0.53 Å from a 7-fold site of Hf, with 4 O at 1.64 to 1.72 Å.", "energy_eV": {"HSE06": 15090.042}, "of_which_Kumagai_Oba_correction_eV": 0, "nearest_atoms": ["Si 0.00 0.00 0.00", "O 1.27 -1.00 0.27", "O 0.59 1.37 -0.73", "O -1.01 -0.93 -1.00", "O 0.10 0.59 1.61", "O -1.73 -1.58 1.38", "O -2.26 1.29 1.11", "O -1.82 1.37 -1.80", "Hf 1.96 -0.37 2.23"], "next_state_found": {"method": "HSE06", "higher_by_eV": {"HSE06": 0.03}, "net_spin_μB": 0, "structure": "One Si lies 0.71 Å from a 7-fold site of Hf, with 4 O at 1.64 to 1.72 Å."}}, {"method": "HSE06", "charge": -1, "stable_for_fermi_levels_eV": [4.7, 4.99], "net_spin_μB": 1, "structure": "One Si lies 0.61 Å from a 7-fold site of Hf, with 3 O at 1.67 to 1.69 Å. Its largest moments, in μB, are 0.60 on Si.", "energy_eV": {"HSE06": 15094.746}, "of_which_Kumagai_Oba_correction_eV": 0.287, "nearest_atoms": ["Si 0.00 0.00 0.00", "O 0.63 -1.27 -0.87", "O 1.22 1.14 0.08", "O 0.24 -0.53 1.59", "O -2.25 -1.06 0.94", "O -1.74 1.82 1.08", "O -1.27 1.73 -1.72", "O -1.80 -1.00 -1.95", "Hf 1.97 0.62 2.05"], "next_state_found": {"method": "HSE06", "higher_by_eV": {"HSE06": 1.05}, "net_spin_μB": 1, "structure": "One Si lies 0.54 Å from a 7-fold site of Hf, with 4 O at 1.64 to 1.70 Å. Its largest moments, in μB, are 0.29 on Hf."}}, {"method": "HSE06", "charge": -2, "stable_for_fermi_levels_eV": [4.99, 5.69], "net_spin_μB": 0, "structure": "One Si lies 0.49 Å from a 7-fold site of Hf, with 3 O at 1.76 to 1.83 Å.", "energy_eV": {"HSE06": 15099.738}, "of_which_Kumagai_Oba_correction_eV": 0.762, "nearest_atoms": ["Si 0.00 0.00 0.00", "O 0.77 -1.36 -0.81", "O 1.42 1.06 0.15", "O 0.35 -0.60 1.69", "O -2.25 -1.15 1.08", "O -1.25 1.77 -1.72", "O -1.73 1.84 1.19", "O -1.74 -1.07 -1.93", "Hf 2.04 0.56 2.10"]}, {"method": "HSE06", "charge": -4, "stable_for_fermi_levels_eV": null, "net_spin_μB": 0, "structure": "One Si lies 0.53 Å from a 7-fold site of Hf, with 3 O at 1.76 to 1.78 Å.", "energy_eV": {"HSE06": 15112.008}, "of_which_Kumagai_Oba_correction_eV": 2.172}], "search": {"charges_tried": [-4, -3, -2, -1, 0, 1], "r2SCAN_relaxations_in_the_small_cell": 331, "r2SCAN_relaxations_in_the_main_cell": 29, "HSE06_relaxations": 26}, "host_crystal": {"lattice": "relaxed in r²SCAN", "primitive_cell_Å": ["5.1140 0.0000 -0.0063", "0.0000 5.1815 0.0000", "-0.8642 0.0000 5.2243"], "atoms_Å": ["Hf 0.8923 0.2168 1.5230", "Hf 3.3574 4.9648 3.6950", "Hf 3.7896 2.8075 1.0828", "Hf 0.4602 2.3740 4.1351", "O -0.1845 3.8465 2.7241", "O 4.4343 1.3350 2.4938", "O 4.0022 1.2557 5.1060", "O 0.2476 3.9258 0.1120", "O 1.6318 0.8613 3.4243", "O 2.6180 4.3202 1.7937", "O 2.1859 3.4521 4.4058", "O 2.0639 1.7294 0.8121"], "static_permittivity_in_r2SCAN_xx_yy_zz": [19.8, 18.3, 15.0], "supercells": {"small": {"atoms": 96, "nearest_image_Å": 10.6}, "main": {"atoms": 144, "nearest_image_Å": 12.4, "matrix": [[-1, 2, -1], [1, 2, 1], [2, -1, -1]], "k_point": [0.23, -0.23, -0.208]}, "large": {"atoms": 288, "nearest_image_Å": 15.9}}}, "notes_on_the_results": {"notes_with_values_in_HSE06_unless_they_name_another_method": ["Si_Hf(-2) has more electrons than such parts usually hold, near the conduction band, so some may be the host's own.", "In HSE06 the host traps a hole by itself, 0.10 eV from the band's edge, so a further one that a defect holds no more than 0.05 eV deeper isn't counted."]}, "run_times": ["search of many r²SCAN relaxations, four at a time, in the small cell, 6 runs (96 atoms): 1,741 to 3,825 s each on 16 vCPUs (AMD EPYC).", "r²SCAN relaxation, in the main cell, 30 runs: 77 to 673 s each on 8 vCPUs (AMD EPYC).", "HSE06 band edges, in the primitive cell (12 atoms): 17 s on 32 vCPUs (AMD EPYC).", "r²SCAN band edges, in the primitive cell, 2 runs (12 atoms): 8 to 42 s each on 32 vCPUs (AMD EPYC).", "HSE06 relaxation, in the main cell, 27 runs: 7 to 27 s each on one H100.", "r²SCAN relaxation, in the large cell: 94 s on 32 vCPUs (AMD EPYC).", "r²SCAN relaxation, in the large cell, 5 runs: 7 to 14 s each on one H100.", "PBE0 relaxation, in the main cell, 6 runs: 6 to 10 s each on one H100.", "PBE0 band edges, in the primitive cell (12 atoms): 15 s on 32 vCPUs (AMD EPYC)."]}